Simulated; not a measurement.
{"formula": "Bi2Se", "space_group": "P-3m1", "property": "surface energy and work function", "of": {"face": "(0 1 -1 2)", "terminations": ["Bi, with Bi at 0.48 Å and Bi at 0.58 Å beneath it as cut", "Se, with Bi at 0.57 Å beneath it as cut"]}, "method": {"name": "r²SCAN+rVV10 on a slab", "program": "dft", "known_error": "In our r²SCAN tests, work functions were 0.2 eV too low on average and up to 0.7 (37 faces of 16 crystals), and five elements' mean surface energies within 21% of measurement; compounds' are untested."}, "notes": ["The surface stress is rough: in our test on one face of a metal, it went from 0.8 to 1.9 N/m with the mesh and the thickness.", "Layers, chains or molecules can stay where the learned potential left them, with forces under the limit, so the outer atoms' moves are unsure.", "The cut breaks 4.8 Bi–Se (2.90 to 3.09 Å) and 2.4 Bi–Bi (3.02 Å) bonds per nm², besides 3.6 Bi–Se (3.52 Å) contacts, for the two new faces together.", "The slab's two sides differ, so its energy and stress are their means, and any pair of numbers is in the order of the terminations.", "The slab is bare and stoichiometric. A learned potential (PET-OMat) chose its cut and starting positions, from which r²SCAN+rVV10 relaxed it, with its middle held. A reconstruction may have been missed, and no other thickness was tried.", "The values leave out spin–orbit coupling."], "caution": "The crystal's structure or ground state is in some doubt; see the notes after the results.", "structure": {"cell": {"a": 4.328, "c": 17.605}, "sites": [["Bi", "2c", 0, 0, 0.3276], ["Bi", "2d", "1/3", "2/3", 0.1028], ["Bi", "2d", "1/3", "2/3", 0.4239], ["Se", "1a", 0, 0, 0], ["Se", "2d", "1/3", "2/3", 0.8134]], "relaxed_in": "r²SCAN+rVV10", "starting_structure": "a guess, made by putting other elements into a structure that a learned potential had relaxed, and scaling its cell", "slab": {"atoms": 27, "thickness_A": 10.3, "surface_cell": {"a": 4.33, "b": 19.13, "gamma": 90.0}}}, "values": {"mean_surface_energy_J_per_m2": 0.52, "work_function_eV": [4.02, 4.21], "mean_tensile_surface_stress_averaged_over_directions_N_per_m": 0.2, "outer_atoms_move_out_from_slab_middle_A": [{"Bi": -0.58}, {"Se": -0.37}]}, "ground_state": {"method": "r²SCAN+rVV10", "program": "dft", "energy_above_hull_meV_per_atom": 7, "magnetic_order": "none"}, "notes_on_the_results": {"notes": ["Another cut of this face gives 0.55 J/m².", "The remaining notes are on the crystal's structure and ground state.", "The ground state's bands, in r²SCAN+rVV10, touch or overlap only slightly, and that functional can close a real gap.", "Spin–orbit coupling takes the ground state's density of states at the Fermi level from 0.05 to 0.08 per eV per atom."]}, "run_times": {"this_property": ["The learned potential PET-OMat, first guess at the structure, which DFT may not use (9 atoms): 10 s on 4 vCPUs (Intel Xeon).", "The learned potential PET-OMat, screening and relaxations of candidate slabs, 3 runs (at most 128 atoms): from 46 s (1 face) to 4.4 min (14 faces) on 16 vCPUs, summing to 6.3 min.", "r²SCAN+rVV10 relaxation in a fixed cell, 5 runs (cell with vacuum): from 10 s (9 atoms, 81 k-points, 7 steps) to 92 s (27 atoms, 18 k-points, 7 steps) on 16 vCPUs (AMD EPYC), summing to 4.1 min.", "r²SCAN+rVV10 single point, 2 runs (9 atoms, 169 k-points, cell with vacuum): 16 to 24 s each on 4 vCPUs (AMD EPYC).", "r²SCAN+rVV10 single point, 6 runs: from 11 s (9 atoms, 676 k-points) to 51 s (27 atoms, 39 k-points, cell with vacuum) on 16 vCPUs (AMD EPYC), summing to 3.7 min.", "Together these used 3.8 vCPU-hours.", "These runs were for 5 cuts of its faces together."]}}